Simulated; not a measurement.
{"formula": "Ba12Ga3O4", "space_group": "Im-3", "property": "Bader charges", "method": {"name": "r²SCAN+rVV10, with Bader's analysis of the density", "program": "our DFT code", "known_error": "In our tests on over 100 crystals, our DFT code's and VASP's mean charges of an element differed by 0.01 e in the median, and by about 0.3 e at most, in perchlorates, where our DFT code's match a calculation with all the electrons."}, "notes": ["A Bader charge is not an oxidation state: in a salt it's usually smaller, and in an alloy it also counts how the atoms share the space.", "Our own script averages the atoms' charges, and gives any maximum of the density on a bond between two like atoms of a non-metal or metalloid to those atoms.", "Electrons between the atoms, as in an electride, count as an atom's unless the density has a maximum there."], "structure": {"cell": {"a": 10.826}, "sites": [["Ba", "24g", 0, 0.2271, 0.2819], ["Ga", "6b", 0, 0.5, 0.5], ["O", "8c", 0.25, 0.25, 0.25]], "relaxed_in": "r²SCAN+rVV10", "starting_structure": "a calculated one from the Alexandria database"}, "values": {"mean_charges_e": {"Ba": 1.02, "Ga": -2.08, "O": -1.49}, "mean_basin_volumes_Å3": {"Ba": 34.5, "Ga": 51.1, "O": 16.7}}, "ground_state": {"method": "r²SCAN+rVV10", "program": "our DFT code", "energy_above_hull_meV_per_atom": 23, "magnetic_order": "none"}, "run_times": {"this_property": ["Our DFT code, r²SCAN+rVV10 single point with Bader charges (19 atoms, 6×6×6 k-mesh): 15 s on 16 vCPUs (AMD EPYC)."]}}